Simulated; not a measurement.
{"material": "Fd-3m Ti₂C(100) on Fm-3m NbN(100)", "family": "joints between two conductors", "design": {"substrate": "NbN", "film": "Ti2C", "fit": 1}, "method": "One abrupt interface between two stoichiometric slabs in vacuum, at 0 K, with the film strained to the substrate. Indices are on the axes of each space group's standard setting. Each crystal was relaxed beforehand in r²SCAN+rVV10 in VASP. The learned potential PET-MAD ranked its faces and endings, and with D3 chose the arrangement, and but for magnetic metals and some other magnets set the film's thinning and inner displacements and each slab's far face, which DFT holds as they are. r²SCAN+rVV10 in our DFT code (PAW, 480 eV, dipole correction) relaxed up to 6 Å on each side of the interface, and the same atoms of each slab alone, for up to three pairs of endings. The values are those of the pair with the highest work of separation less the cost of its two cuts, which is the potential's less what the bare slabs gain in DFT.", "check_against_measurements": {"summary": "The works were compared with published values for 30 pairs. The 6 pairs of solid elements, whose values rest on estimated surface energies, were 0.27 J/m² off (root mean square), but the 24 of a metal on a carbide, nitride or boride, mostly measured as liquid drops and then raised by 28% (the median by which the solid metals' calculated surface energies exceed their liquids' measured surface tensions), were 1.3 J/m² too high on average, and their differences hardly beat predicting none (1.15 against 1.26 J/m²). The work functions of 41 faces, nearly all of elements, were 0.31 eV off, and 0.11 eV too low on average. Works between other compounds, and the distance, are unchecked. About a fifth of the library was added after this comparison: most of its magnets, ordered alloys and semimetals, every crystal of over 24 atoms, and those with Pr, Nd or a noble gas.", "properties": {"work of separation": {"bar": "missed, with an error in a change of 1.18 J/m², against a bar of 0.45 and 1.44 for predicting no change", "least_change_taken_as_resolved": "1.45 J/m²"}, "contact potential": {"bar": "missed, with an error in a change of 0.41 eV, against a bar of 0.30 and 0.82 for predicting no change", "least_change_taken_as_resolved": "0.45 eV"}}}, "warnings": ["Nothing tests how far the two crystals would react in time, or whether this interface could be grown. Other faces, endings or oxygen contents can give very different values."], "substrate": {"formula": "NbN", "space_group": "Fm-3m", "lattice_lengths_A": [4.404, 4.404, 4.404], "face": "(100)", "cells_in_the_ending": 1, "outer_planes_before_relaxing": "NbN, NbN at 2.2 Å", "on_the_relaxed_bare_face": "each element's outermost atom lies at a depth of 0.0 Å for N and 0.3 Å for Nb", "bare_work_function_eV": 3.09}, "film": {"formula": "Ti2C", "space_group": "Fd-3m", "lattice_lengths_A": [8.612, 8.612, 8.612], "face": "(100)", "cells_in_the_ending": 1, "outer_planes_before_relaxing": "Ti₄C₂, Ti₄C₂ at 2.2 Å", "on_the_relaxed_bare_face": "each element's outermost atom lies at a depth of 0.0 Å for C and 0.1 Å for Ti", "note": "The lattice lengths are the unstrained crystal's, and the bare levels the strained film's.", "bare_work_function_eV": 3.78}, "fit": "1 cell of Ti₂C(100) on 4 of NbN(100), with [01-1] along [011], in 38.8 Å² and 84 atoms; the film is strained by +2.3% and +2.3% in the plane and −3.3% along its normal", "values": {"work_of_separation_J_per_m2": 4.49, "shortest_distance_across_A": 2.01, "contact_potential_eV": 0.69}, "standard_errors": {}, "definitions": {"work_of_separation_J_per_m2": "The energy to part the interface into two relaxed slabs, with the film still strained.", "shortest_distance_across_A": "The shortest distance between an atom of the substrate and one of the film.", "contact_potential_eV": "The film's work function less the substrate's, on the bare faces that join."}, "search": ["the learned potential PET-MAD, with D3's dispersion, relaxed 32 placings, and has a work of separation of 4.83 J/m² for this one", "NbN ends, before relaxing and in one cell of its face, in NbN, NbN at 2.2 Å", "Ti₂C ends, before relaxing and in one cell of its face, in Ti₄C₂, Ti₄C₂ at 2.2 Å"], "other_endings": [], "bonding": "shortest distance across 2.01 Å (Ti–N, the film's atom first); contacts within 1.17 times their covalent radii and 0.7 Å of both atoms' shortest: Ti–N 10.3 per nm² at 2.01–2.08 Å, C–Nb 5.2 per nm² at 2.15 Å", "structure": {"cell_A": [[6.229, 0.0, 0.0], [0.0, 6.229, 0.0], [0.0, 0.0, 38.4]], "symbols": "Nb N Nb N Nb N Nb N Nb N Nb N Nb N Nb N Nb N Nb N Nb N Nb N Nb N Nb N Nb N Nb N Nb N Nb N Nb N Nb N Nb N Nb N Nb N Nb N Ti Ti C C Ti Ti Ti Ti C C Ti Ti Ti Ti C C Ti Ti Ti Ti C C Ti Ti Ti Ti C C Ti Ti Ti Ti C C Ti Ti", "substrate_atoms": 48, "positions_from_the_learned_potential_A": [[1.56, 1.56, 7.71], [0.01, 0.0, 7.43], [0.0, 0.0, 9.63], [1.56, 1.56, 9.82], [1.56, 1.56, 11.98], [0.0, -0.0, 11.98], [0.03, 0.25, 14.18], [1.82, 1.59, 14.15], [1.47, 1.63, 16.31], [0.09, 6.14, 16.37], [0.01, 0.08, 18.58], [1.64, 1.57, 18.53], [1.56, 4.67, 7.71], [0.01, 3.12, 7.43], [0.0, 3.12, 9.63], [1.56, 4.67, 9.82], [1.56, 4.67, 11.98], [0.0, 3.11, 11.98], [0.25, 3.15, 14.16], [1.58, 4.93, 14.15], [1.65, 4.6, 16.3], [6.15, 3.2, 16.33], [0.12, 3.14, 18.57], [1.59, 4.77, 18.53], [4.68, 1.56, 7.71], [3.12, 0.0, 7.43], [3.12, 0.0, 9.63], [4.67, 1.56, 9.82], [4.67, 1.56, 11.98], [3.11, -0.0, 11.98], [3.35, 0.04, 14.17], [4.7, 1.82, 14.14], [4.75, 1.47, 16.3], [3.03, 0.09, 16.37], [3.23, 0.03, 18.57], [4.71, 1.66, 18.48], [4.68, 4.67, 7.71], [3.12, 3.12, 7.43], [3.12, 3.12, 9.63], [4.67, 4.67, 9.82], [4.67, 4.67, 11.98], [3.11, 3.11, 11.98], [3.15, 3.37, 14.16], [4.93, 4.7, 14.14], [4.6, 4.77, 16.29], [3.2, 3.04, 16.34], [3.12, 3.2, 18.59], [4.75, 4.68, 18.48], [6.15, 0.06, 30.67], [3.32, 0.06, 30.68], [4.74, 1.61, 30.97], [4.74, 4.74, 30.97], [3.32, 3.17, 30.86], [6.15, 3.17, 30.86], [4.73, 4.62, 28.77], [4.74, 1.73, 28.77], [0.05, 3.18, 28.83], [3.19, 3.18, 28.83], [1.62, 1.75, 28.87], [1.62, 4.61, 28.87], [3.06, 3.18, 26.76], [0.19, 3.18, 26.75], [1.62, 4.74, 26.8], [1.62, 1.62, 26.8], [0.19, 0.06, 26.81], [3.06, 0.06, 26.81], [1.62, 1.5, 24.72], [1.62, 4.86, 24.72], [3.18, 0.06, 24.74], [0.07, 0.06, 24.74], [4.74, 4.86, 24.78], [4.74, 1.49, 24.78], [6.17, 0.06, 22.66], [3.3, 0.06, 22.66], [4.74, 1.62, 22.71], [4.74, 4.73, 22.71], [3.3, 3.18, 22.74], [6.17, 3.17, 22.73], [4.73, 4.61, 20.62], [4.73, 1.73, 20.62], [0.09, 3.17, 20.69], [3.14, 3.17, 20.7], [1.62, 1.69, 20.61], [1.61, 4.65, 20.61]], "relaxed_positions_A": [[1.56, 1.56, 7.71], [0.01, 0.0, 7.43], [0.0, 0.0, 9.63], [1.56, 1.56, 9.82], [1.56, 1.56, 11.98], [0.0, 0.0, 11.98], [-0.02, 0.17, 14.13], [1.7, 1.55, 14.2], [1.53, 1.66, 16.4], [0.11, 6.2, 16.31], [-0.09, 0.01, 18.46], [1.56, 1.47, 18.61], [1.56, 4.67, 7.71], [0.01, 3.12, 7.43], [0.0, 3.12, 9.63], [1.56, 4.67, 9.82], [1.56, 4.67, 11.98], [0.0, 3.11, 11.98], [-0.02, 2.92, 14.13], [1.38, 4.66, 14.2], [1.54, 4.55, 16.4], [6.08, 3.12, 16.31], [0.04, 3.07, 18.54], [1.51, 4.73, 18.62], [4.68, 1.56, 7.71], [3.12, 0.0, 7.43], [3.12, 0.0, 9.63], [4.67, 1.56, 9.82], [4.67, 1.56, 11.98], [3.11, 0.0, 11.98], [3.09, -0.2, 14.13], [4.49, 1.54, 14.18], [4.66, 1.41, 16.37], [2.96, 0.01, 16.31], [3.15, -0.05, 18.46], [4.62, 1.59, 18.54], [4.68, 4.67, 7.71], [3.12, 3.12, 7.43], [3.12, 3.12, 9.63], [4.67, 4.67, 9.82], [4.67, 4.67, 11.98], [3.11, 3.11, 11.98], [3.09, 3.28, 14.13], [4.81, 4.66, 14.17], [4.64, 4.79, 16.37], [3.22, 3.09, 16.31], [3.03, 3.13, 18.54], [4.67, 4.61, 18.55], [6.05, -0.02, 30.73], [3.23, -0.02, 30.74], [4.64, 1.52, 31.03], [4.64, 4.66, 31.03], [3.22, 3.09, 30.92], [6.06, 3.09, 30.92], [4.64, 4.54, 28.83], [4.64, 1.65, 28.83], [-0.04, 3.09, 28.89], [3.1, 3.09, 28.89], [1.53, 1.66, 28.93], [1.53, 4.52, 28.93], [2.96, 3.09, 26.82], [0.09, 3.09, 26.81], [1.53, 4.65, 26.86], [1.53, 1.53, 26.86], [0.09, -0.02, 26.87], [2.96, -0.02, 26.87], [1.53, 1.41, 24.78], [1.53, 4.77, 24.78], [3.08, -0.02, 24.78], [-0.03, -0.02, 24.78], [4.64, 4.78, 24.8], [4.64, 1.41, 24.8], [6.08, -0.02, 22.68], [3.21, -0.02, 22.68], [4.64, 1.54, 22.73], [4.64, 4.65, 22.73], [3.21, 3.1, 22.73], [6.08, 3.09, 22.73], [4.64, 4.53, 20.62], [4.65, 1.66, 20.62], [0.0, 3.1, 20.69], [3.06, 3.1, 20.69], [1.53, 1.63, 20.61], [1.53, 4.57, 20.62]], "largest_force_eV_per_A": 0.074}, "run_times": ["structure search with the learned potential PET-MAD and D3 (84 atoms): 149 s on 16 vCPUs (AMD EPYC).", "r²SCAN+rVV10 relaxation of a slab in our DFT code, 4 runs (36 to 84 atoms): 100 to 1,073 s each on 16 vCPUs (Intel Xeon).", "r²SCAN+rVV10 single point of a slab in our DFT code, 3 runs (36 to 84 atoms): 43 to 207 s each on 16 vCPUs (Intel Xeon)."]}